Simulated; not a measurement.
{"formula": "Ge2ON2", "space_group": "Cmc2_1", "property": "orbital make-up of the electronic states", "method": {"name": "r²SCAN, with Löwdin's projections of the states", "program": "our DFT code", "known_error": "In our tests on 61 crystals, our DFT code and VASP agreed within 0.05 eV on a centre and 1 point on a share nine times in ten, but another choice of orbitals often changes a share by 10 to 60% of itself, and typically moves a centre by 0.1 eV, or by 0.3 for an early metal's d and 0.7 for a metal's p."}, "notes": ["Our DFT code projects the states on free atoms' orbitals, made orthogonal by Löwdin's method, and our own script averages over energy, so counts and shares are approximate.", "A shell's centre is the mean energy of the middle 80% of its filled states, over all its element's atoms, and its marks are the means around their 10% and 90% points. Its count includes its share of the bonds, so a formally empty shell has one too.", "What a shell has below the lowest energy that is counted, as in the 2s bands of N, O and F, is left out, so its count can be short.", "Energies are from the valence-band top, and states are counted down to −12 eV, or −17 for Ge 4s. A shell may have gaps between its marks, so its centre is a mean and needn't be a level. Weight in a distant band can pull a mark far out, and the centre too.", "The shares of the highest filled and the lowest empty state are means over any states that are degenerate with them. Those within 0.3 eV can differ, since a flatter band nearby can outweigh that state.", "The rest of the states lies in shells that aren't named, such as most elements' outer s, or in no orbital, as between the atoms.", "The remaining notes are on the crystal's structure and ground state.", "A crystal with this formula and space group has been made, but this one began from another, predicted structure, and needn't have the same arrangement of atoms.", "The gap in r²SCAN is typically 20 to 30% too narrow, by our tests."], "caution": "The crystal's structure or ground state is in some doubt; see the notes after the results.", "values": {"filled_shells": {"Ge 4s": {"electrons_per_atom": 0.7, "centre_eV": -9.48, "lower_mark_eV": -16.0, "upper_mark_eV": -5.4}, "Ge 4p": {"electrons_per_atom": 1.1, "centre_eV": -4.4, "lower_mark_eV": -7.0, "upper_mark_eV": -2.1}, "O 2p": {"electrons_per_atom": 5.0, "centre_eV": -2.79, "lower_mark_eV": -6.6, "upper_mark_eV": -0.9}, "N 2p": {"electrons_per_atom": 4.4, "centre_eV": -3.0, "lower_mark_eV": -7.4, "upper_mark_eV": -0.3}}, "shares_within_0.3_eV_of_the_valence_band_top_percent": {"N 2p": 88, "O 2p": 8, "Ge 4p": 2, "the rest": 2}, "shares_within_0.3_eV_of_the_conduction_band_bottom_percent": {"Ge 4s": 52, "O 2p": 5, "N 2p": 5, "Ge 4p": 2, "the rest": 36}, "shares_of_the_highest_filled_state_percent": {"N 2p": 90, "O 2p": 4, "Ge 4p": 2, "Ge 4s": 1, "the rest": 4}, "shares_of_the_lowest_empty_state_percent": {"Ge 4s": 55, "O 2p": 5, "N 2p": 3, "the rest": 37}}, "structure": {"cell": {"a": 3.063, "b": 17.633, "c": 4.84}, "sites": [["Ge", "4a", 0, 0.0574, 0], ["Ge", "4a", 0, 0.2912, 0.3066], ["O", "4a", 0, 0.0337, 0.3534], ["N", "4a", 0, 0.227, 0.6127], ["N", "4a", 0, 0.3901, 0.4238]], "relaxed_in": "r²SCAN", "starting_structure": "a calculated one from the Alexandria database"}, "ground_state": {"method": "r²SCAN", "program": "our DFT code", "energy_above_hull_meV_per_atom": 34, "magnetic_order": "none"}, "notes_on_the_results": {"notes": ["The remaining notes are on the crystal's structure and ground state.", "The crystal's relaxation moved far from the starting structure.", "Another structure of this formula, a measured one (COD 1001224) in space group Cmc2_1 too but with its atoms arranged differently, lies 30 meV per atom below the crystal."]}, "run_times": {"this_property": ["Our DFT code, r²SCAN single point with density of states (10 atoms, 320 k-points, 3,888-point k-mesh for the density of states): 37 s on 16 vCPUs (AMD EPYC)."]}}